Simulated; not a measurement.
{"reaction": "Zn(SiMe3)2 → Zn(SiMe3) + SiMe3", "what": "Loss of SiMe3 from bis(trimethylsilyl)zinc as a radical, in the gas", "ligands": {"SiMe3": "trimethylsilyl"}, "about": "Each species is calculated as one uncharged molecule in vacuum, in its lowest form found, whatever its form in a real solid, liquid or vapour. Molecules are chosen to fill series, and some have never been made.", "series": ["Loss of SiMe3 from M(SiMe3)2 as a radical, in the gas", "Loss of X from ZnX2 as a radical, in the gas", "Loss of SiMe3 from Zn(SiMe3)Z as a radical, in the gas"], "method": {"program": "The DFT code, in Gaussian basis sets, with all electrons and scalar relativity (X2C).", "structures": "Shapes, conformers and spins were searched with the learned potential OrbMol-v2. The lowest few of each spin were then relaxed in PBE0-D3(BJ), which also gave the harmonic vibrations. That used x2c-TZVPPall on C and H, and the energies' basis on other atoms.", "energies": "Single points on those structures, each with a search for lower electronic states, in x2c-TZVPPall (quadruple zeta from K on) with added diffuse functions, and with no counterpoise correction. Open shells are unrestricted, and so is a singlet where that lowers it. Each species has the spin that is lowest in ωB97M-V, which is the main method. ωB97M(2) is a double hybrid.", "CCSD(T)": "On restricted Hartree–Fock orbitals, in x2c-TZVPPall, plus MP2's change on going to x2c-QZVPPall with added diffuse functions. Hf to Hg instead have cc-pwCVTZ-PP and cc-pwCVQZ-PP, with core potentials. The valence is correlated, with any shells just under it, and the rest is frozen. It isn't extrapolated to a complete basis.", "thermal_terms": "An ideal gas at 1 bar, of rigid rotors with PBE0-D3(BJ)'s unscaled harmonic vibrations. The entropy of modes under about 100 cm⁻¹ is damped by Grimme's formula. Only one conformer counts, so entropies and free energies of floppy molecules are rough. All the methods share these terms, and the spin–orbit shift.", "charges_and_bond_orders": "Intrinsic charges and spin populations come from the DFT code's own form of intrinsic atomic orbitals, and bond orders are Wiberg–Mayer indices in similar orbitals.", "spin_orbit_coupling": "Only degenerate radicals' first-order lowering is counted, from their PBE0 orbitals, or for a free atom from the DFT code's built-in PBE atom."}, "check_against_measurements": "On 36 measured main-group bond enthalpies (nearly all to H, halogens or alkyls, and none of them to Ga or In), ωB97M-V is off by a mean of 10 kJ/mol (3.1%), and passes the marks that were set beforehand. Its changes between like molecules are 18% off, and 40 of the 40 clear ones have the right sign. The other methods' mean errors are PBE0-D3(BJ) 4.7% on 39, r²SCAN-D4 5.4% on 39, ωB97M(2) 3.3%, CCSD(T) 3.3% on 38. Cases that the two ωB97M functionals were probably fitted to don't count for those.", "check_of_the_search": "Of 139 random reactions that were searched again, with 2.5 times the effort and other random starts, 0 of 263 species and 2 of 32 saddles came out over 4 kJ/mol lower. The largest fall in a barrier was 41 kJ/mol (13%). The reaction enthalpies moved by a mean of 0.1 kJ/mol (0.04%). That leaves out 1 whose repeat hadn't ended.", "products_less_reactants": {"enthalpy_at_298_K_kJ_per_mol": {"ωB97M-V": 266.9, "PBE0-D3(BJ)": 247.2, "r²SCAN-D4": 242.2, "ωB97M(2)": 267.6, "CCSD(T)": 272.7}, "agreement": "The 5 values agree on its sign. They span 30 kJ/mol, or 11% of ωB97M-V's.", "its_parts_kJ_per_mol": {"ωB97M-V electronic energy": 273.2, "spin–orbit shift": 0.0, "PBE0-D3(BJ) zero-point energy": -5.7, "heating to 298 K": -0.6}, "PBE0-D3(BJ)_entropy_at_298_K_J_per_mol_K": 176, "ωB97M-V_Gibbs_energy_at_1_bar_kJ_per_mol": {"298 K": 214, "500 K": 177, "700 K": 140}, "D3(BJ)_dispersion's_part_of_PBE0's_value_kJ_per_mol": 7.2}, "the_broken_bond_in_PBE0-D3(BJ)": {"ligand": "SiMe3", "distances_Å": {"Zn–Si": 2.398}, "bond_order": 0.54, "relaxed_force_constant_N_per_m": 119, "ligand's_intrinsic_charge_e": -0.44, "ligand's_Bader_charge_e": -0.11, "electronic_energy_to_part_the_unrelaxed_fragments_kJ_per_mol": 260, "their_relaxation_afterwards_kJ_per_mol": {"the rest": -4, "the ligand": -3}}, "ceilings_on_the_rate": {"method": "A rough ceiling, as no path was searched: the equilibrium constant, times the rate at which the two products would rejoin if every collision of hard spheres 5 Å across did so, and at most kT/h. A barrier to rejoining, a change of spin or the need to line up makes the real rate lower, perhaps by powers of ten. It's the forward rate alone, in the high-pressure limit, so a small molecule at a reactor's pressure can be far slower, and a surface far faster. The rates aren't checked against measurements, and an error of 10 kJ/mol changes one 8-fold at 300 °C. The methods share their entropies, whose error can be tenfold too, and isn't in the spread.", "200 °C": {"log10_of_the_rate_per_s": {"ωB97M-V": -10.3, "PBE0-D3(BJ)": -8.2, "r²SCAN-D4": -7.6, "ωB97M(2)": -10.4, "CCSD(T)": -11.0}, "spread_across_methods_in_powers_of_ten": 3.4, "in_ωB97M-V": {"set_by": "the products' parting", "ΔH_kJ_per_mol": 264, "log10_of_the_prefactor_of_exp(−ΔH/RT)_per_s": 18.9}}, "300 °C": {"log10_of_the_rate_per_s": {"ωB97M-V": -5.2, "PBE0-D3(BJ)": -3.4, "r²SCAN-D4": -2.9, "ωB97M(2)": -5.3, "CCSD(T)": -5.7}, "spread_across_methods_in_powers_of_ten": 2.8, "in_ωB97M-V": {"set_by": "the products' parting", "ΔH_kJ_per_mol": 263, "log10_of_the_prefactor_of_exp(−ΔH/RT)_per_s": 18.8}}, "400 °C": {"log10_of_the_rate_per_s": {"ωB97M-V": -1.6, "PBE0-D3(BJ)": -0.1, "r²SCAN-D4": 0.3, "ωB97M(2)": -1.6, "CCSD(T)": -2.0}, "spread_across_methods_in_powers_of_ten": 2.4, "in_ωB97M-V": {"set_by": "the products' parting", "ΔH_kJ_per_mol": 261, "log10_of_the_prefactor_of_exp(−ΔH/RT)_per_s": 18.7}}}, "species": [{"species": "Zn(SiMe3)2", "name": "bis(trimethylsilyl)zinc", "formula": "C6H18Si2Zn", "spin": "singlet", "starts_relaxed": {"by the learned potential": 32, "by DFT, until clearly higher": 1}, "in_PBE0-D3(BJ)": {"bonds_to_the_centre": [{"ligand": "SiMe3", "count": 2, "distances_Å": {"Zn–Si": 2.398}, "bond_order": 0.54, "relaxed_force_constant_N_per_m": 119, "ligand's_intrinsic_charge_e": -0.44}], "angles_degrees": {"Si–Zn–Si": [180]}, "centre's_charge_e": {"intrinsic": 0.89, "Bader": 0.22}, "dipole_moment_D": 0.0, "highest_filled_level_eV": -5.7, "orbital_gap_eV": 4.65, "zero_point_energy_kJ_per_mol": 583.2, "entropy_at_298_K_J_per_mol_K": 553, "strongest_harmonic_infrared_bands_[cm⁻¹,km/mol]": [[852, 603], [1263, 102], [3034, 96], [3114, 78], [3126, 62]], "atoms_Å": "Zn 0.000 0.000 0.000; C -0.872 -1.712 2.990; Si -1.367 -1.583 1.172; C -3.191 -1.095 1.116; C -1.221 -3.311 0.423; H -1.506 -2.439 3.506; H 0.165 -2.036 3.101; H -0.978 -0.753 3.503; H -3.359 -0.119 1.577; H -3.797 -1.828 1.655; H -3.561 -1.046 0.089; H -1.854 -4.017 0.969; H -1.535 -3.322 -0.623; H -0.194 -3.681 0.465; C 0.785 3.351 -0.879; Si 1.372 1.579 -1.171; C 3.173 1.480 -0.612; C 1.340 1.274 -3.035; H 0.823 3.616 0.180; H -0.242 3.495 -1.222; H 1.422 4.055 -1.423; H 3.274 1.693 0.455; H 3.780 2.209 -1.157; H 3.596 0.490 -0.795; H 1.711 0.277 -3.285; H 0.329 1.363 -3.439; H 1.971 2.005 -3.550"}}, {"species": "Zn(SiMe3)", "name": "(trimethylsilyl)zinc", "formula": "C3H9SiZn", "spin": "doublet", "⟨S²⟩_in_ωB97M-V": 0.757, "starts_relaxed": {"by the learned potential": 16, "by DFT, until clearly higher": 1}, "in_PBE0-D3(BJ)": {"bonds_to_the_centre": [{"ligand": "SiMe3", "count": 1, "distances_Å": {"Zn–Si": 2.525}, "bond_order": 0.61, "relaxed_force_constant_N_per_m": 64, "ligand's_intrinsic_charge_e": -0.39}], "centre's_charge_e": {"intrinsic": 0.39, "Bader": 0.03}, "centre's_intrinsic_spin_population": 0.39, "dipole_moment_D": 1.2, "highest_filled_level_eV": -4.44, "orbital_gap_eV": 2.63, "zero_point_energy_kJ_per_mol": 290.1, "entropy_at_298_K_J_per_mol_K": 392, "strongest_harmonic_infrared_bands_[cm⁻¹,km/mol]": [[729, 40], [853, 337], [1263, 55], [3035, 36], [3115, 26]], "atoms_Å": "Zn 0.000 0.000 0.000; C 2.324 2.521 -1.153; Si 2.197 0.645 -1.065; C 3.619 -0.023 -0.028; C 2.311 -0.066 -2.804; H 3.276 2.815 -1.607; H 2.273 2.970 -0.160; H 1.519 2.947 -1.755; H 3.585 -1.113 0.039; H 3.593 0.376 0.988; H 4.578 0.256 -0.475; H 2.252 -1.156 -2.792; H 3.262 0.214 -3.267; H 1.506 0.307 -3.440"}}, {"species": "SiMe3", "name": "trimethylsilyl radical", "formula": "C3H9Si", "smiles": "C[Si](C)C", "spin": "doublet", "⟨S²⟩_in_ωB97M-V": 0.751}], "run_times": ["search over shapes, conformers and spins, with the learned potential OrbMol-v2, 3 runs (13 to 27 atoms): 19 to 128 s each on 4 vCPUs (AMD EPYC).", "PBE0-D3(BJ) relaxations and vibrations, in the DFT code (27 atoms): 151 s on 16 vCPUs (AMD EPYC).", "single points in four functionals, with PBE0's charges and bond orders, in the DFT code (27 atoms): 123 s on 16 vCPUs (AMD EPYC).", "PBE0-D3(BJ) relaxations and vibrations, in the DFT code, 2 runs (13 to 14 atoms): 36 to 156 s each on 4 vCPUs (AMD EPYC).", "single points in four functionals, with PBE0's charges and bond orders, in the DFT code, 2 runs (13 to 14 atoms): 38 to 80 s each on 4 vCPUs (AMD EPYC).", "CCSD(T) in a triple-zeta basis, and MP2 in a quadruple-zeta one, in the DFT code (27 atoms): 39 s on one H200.", "CCSD(T) in a triple-zeta basis, and MP2 in a quadruple-zeta one, in the DFT code, 2 runs (13 to 14 atoms): 49 to 446 s each on 16 vCPUs (AMD EPYC).", "PBE0-D3(BJ) single points of the two unrelaxed fragments, in the DFT code (14 atoms): 8 s on 8 vCPUs (AMD EPYC)."]}